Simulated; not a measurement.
{"formula": "Zr2Mo4Ga3C3", "space_group": "C2/c", "property": "relaxed structure and formation energy", "method": {"name": "r²SCAN", "program": "dft", "known_error": "On alloys and other crystals with few anions or none in our tests, it missed measured formation enthalpies by 0.05 eV per atom and volumes by 1.5% on average. Its competing phases and elements may have used any of our builds. Put on one zero, their energies agreed within 0.13 meV per atom in nine of ten, but about one magnetic run in fifty ended in another state."}, "notes": ["A learned potential took the relaxation's first steps, and DFT finished it. No distortion of lower symmetry was looked for, except any that an order of spins or orbitals brings, so the crystal may be unstable against one.", "The hull is built from a list of measured and predicted phases of these elements, in the same method. Most of those were relaxed by a learned potential and then loosely by DFT, which in a few left the potential's cell as it was.", "In our tests the cohesive energies of 22 transition metals missed by 0.4 eV per atom on average, and a compound carries its elements' errors in proportion.", "The states at the Fermi level are averaged over about 0.1 eV.", "A label such as Mo1 counts that element's sites, in the structure's order.", "The formation energy is relative to ω-Zr (lower in r²SCAN than its usual form), bcc Mo, α-Ga and graphite."], "values": {"formation_energy_eV_per_atom": -0.462, "energy_above_hull_meV_per_atom": 0, "cohesive_energy_eV_per_atom": 5.9, "band_gap_eV": 0.0, "states_at_fermi_level_per_eV_per_atom": 0.47, "unenhanced_sommerfeld_coefficient_mJ_per_K2_per_mol_of_atoms": 1.11, "density_g_per_cm3": 7.96, "volume_Å3_per_atom": 14.1, "magnetic_order": "none", "dimensions_of_bonding": 3, "is_polar": false, "nearest_neighbours_Å": {"Mo–C": 2.08, "Zr–C": 2.31, "Ga–Ga": 2.74}, "neighbours": {"Zr": "3 C (2 at 2.31 and 1 at 2.33 Å), 6 Ga at 3.05 to 3.52 Å, 8 Mo at 3.09 to 3.18 Å and 2 Zr at 3.44 and 3.71 Å", "Mo1 and Mo2": "3 C at 2.08 to 2.13 Å, 3 Ga at 2.75 to 2.79 Å, 5 Mo at 2.78 to 3.15 Å and 4 Zr at 3.09 to 3.18 Å", "Ga1 and Ga2": "4 Ga at 2.74 to 2.75 Å, 4 Mo at 2.75 to 2.79 Å and 4 Zr at 3.05 to 3.52 Å", "C1 and C2": "4 Mo at 2.08 to 2.13 Å and 2 Zr at 2.31 to 2.33 Å [CMo₄Zr₂ octahedron, angles 82 to 97°]"}, "lowest_mixture_of_other_formulas": [{"formula": "ZrMoC2", "space_group": "P6_3/mmc", "share_of_atoms": 0.333, "formation_energy_eV_per_atom": -0.589, "structure_is_from": "our own calculations"}, {"formula": "MoGa2", "space_group": "Cmcm", "share_of_atoms": 0.3, "formation_energy_eV_per_atom": -0.184, "structure_is_from": "Alexandria"}, {"formula": "Mo3Ga", "space_group": "Pm-3n", "share_of_atoms": 0.2, "formation_energy_eV_per_atom": -0.187, "structure_is_from": "the Materials Project"}, {"formula": "ZrC", "space_group": "Fm-3m", "share_of_atoms": 0.167, "formation_energy_eV_per_atom": -1.003, "structure_is_from": "the Materials Project"}], "energy_above_that_mixture_meV_per_atom": -5}, "structure": {"cell": {"a": 9.376, "b": 5.434, "c": 13.683, "beta": 103.81}, "sites": [["Zr", "8f", 0.0442, 0.0822, 0.8896], ["Mo", "8f", 0.1106, 0.4136, 0.0794], ["Mo", "8f", 0.224, 0.4192, 0.4206], ["Ga", "4e", 0, 0.4574, 0.25], ["Ga", "8f", 0.228, 0.1415, 0.2498], ["C", "4c", 0.25, 0.25, 0], ["C", "8f", 0.0823, 0.2456, 0.5001]], "relaxed_in": "r²SCAN", "before_relaxation": {"source": "a calculated one from the Open Quantum Materials Database", "space_group": "C2/c", "cell": {"a": 9.427, "b": 5.461, "c": 13.754, "beta": 103.84}, "sites": [["Zr", "8f", 0.0448, 0.0827, 0.8911], ["Mo", "8f", 0.1108, 0.4134, 0.0798], ["Mo", "8f", 0.224, 0.419, 0.4203], ["Ga", "4e", 0, 0.4708, 0.25], ["Ga", "8f", 0.222, 0.136, 0.2503], ["C", "4c", 0.25, 0.25, 0], ["C", "8f", 0.0826, 0.2468, 0.5]]}}, "notes_on_the_results": {"notes": ["Through its 3 C, Zr shares edges with 1 Zr and 2 Mo, and corners with 1 Zr (Zr–C–Zr 180°) and 8 Mo. Through its 3 C, each Mo shares edges with 1 Zr and 2 Mo, and corners with 4 Zr and 5 Mo (Mo–C–Mo 96 to 180°). That count leaves out Ga.", "Another structure of this formula, one from our own calculations in space group Cmcm, lies 1 meV per atom below the crystal, which counts as a tie, and has nearly the same volume.", "No lower state came from starting with parallel or opposed spins."]}, "run_times": {"relaxation_and_ground_state": ["The learned potential PET-MAD, first guess at the structure, which DFT may not use (24 atoms): 16 s on 4 vCPUs (AMD EPYC).", "r²SCAN single point, 13 runs: from 9 s (24 atoms, 96 k-points, light settings) to 44 s (24 atoms, 96 k-points, spin-polarised, light settings) on 16 vCPUs, summing to 4.6 min.", "r²SCAN relaxation (24 atoms, 120 k-points, 6 steps): 26 s on 16 vCPUs (Intel Xeon).", "r²SCAN single point with band energies (24 atoms, 144 k-points, bands at 215 k-points): 38 s on 16 vCPUs (AMD EPYC).", "Together these used 92 vCPU-minutes."]}}